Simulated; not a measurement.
{"formula": "Li2GeSiSe4", "space_group": "Pmn2_1", "property": "relaxed structure and formation energy", "method": {"name": "r²SCAN", "program": "dft", "known_error": "On compounds other than oxides and halides in our tests, it missed measured formation enthalpies by 0.06 eV per atom and volumes by 1.6% on average. Its competing phases and elements may have used any of our builds. Put on one zero, their energies agreed within 0.13 meV per atom in nine of ten, but about one magnetic run in fifty ended in another state."}, "notes": ["A learned potential took the relaxation's first steps, and DFT finished it. No distortion of lower symmetry was looked for, except any that an order of spins or orbitals brings, so the crystal may be unstable against one.", "The hull is built from a list of measured and predicted phases of these elements, in the same method. Most of those were relaxed by a learned potential and then loosely by DFT, which in a few left the potential's cell as it was.", "A label such as Se1 counts that element's sites, in the structure's order.", "Our list of phases has no other structure of this formula, so none was compared.", "The gap in r²SCAN is typically 20 to 30% too narrow, by our tests."], "values": {"formation_energy_eV_per_atom": -0.789, "energy_above_hull_meV_per_atom": 33, "cohesive_energy_eV_per_atom": 3.52, "band_gap_eV": 1.59, "gap_is_direct": false, "least_direct_gap_eV": 1.96, "density_g_per_cm3": 3.75, "volume_Å3_per_atom": 23.82, "magnetic_order": "none", "dimensions_of_bonding": 3, "is_polar": true, "nearest_neighbours_Å": {"Si–Se": 2.26, "Ge–Se": 2.51, "Li–Se": 2.58}, "neighbours": {"Li": "4 Se (1 at 2.58, 1 at 2.59 and 2 at 2.61 Å) [LiSe₄, with angles of 97 to 125°]", "Ge": "4 Se (1 at 2.51, 1 at 2.57 and 2 at 2.82 Å) [GeSe₄, with angles of 98, 101 and 146°]", "Si": "4 Se (2 at 2.26, 1 at 2.30 and 1 at 2.32 Å) [SiSe₄ tetrahedron, angles 106 to 117°]", "Se1": "1 Si at 2.32 Å, 1 Ge at 2.51 Å and 2 Li at 2.61 Å", "Se2": "1 Si at 2.30 Å, 1 Ge at 2.57 Å and 2 Li at 2.59 Å", "Se3": "1 Si at 2.26 Å, 2 Li at 2.58 and 2.61 Å and 1 Ge at 2.82 Å"}, "shortest_distances_of_other_pairs_Å": {"Ge–Si": 3.81, "Li–Ge": 3.87, "Li–Si": 3.9, "Li–Li": 3.95}, "lowest_mixture_of_other_formulas": [{"formula": "Li4SiSe4", "space_group": "P4_2/nmc", "share_of_atoms": 0.562, "formation_energy_eV_per_atom": -1.18, "structure_is_from": "our own calculations"}, {"formula": "GeSe2", "space_group": "P2_1/c", "share_of_atoms": 0.188, "formation_energy_eV_per_atom": -0.317, "structure_is_from": "the Materials Project"}, {"formula": "SiSe2", "space_group": "P2_1/c", "share_of_atoms": 0.188, "formation_energy_eV_per_atom": -0.526, "structure_is_by_analogy": true}, {"formula": "Ge", "share_of_atoms": 0.062}], "energy_above_that_mixture_meV_per_atom": 33}, "structure": {"cell": {"a": 9.238, "b": 6.711, "c": 6.146}, "sites": [["Li", "4b", 0.2482, 0.1851, 0], ["Ge", "2a", 0, 0.707, 0.01], ["Si", "2a", 0, 0.3413, 0.4832], ["Se", "2a", 0, 0.343, 0.1063], ["Se", "2a", 0, 0.6684, 0.5948], ["Se", "4b", 0.2079, 0.1912, 0.5854]], "relaxed_in": "r²SCAN", "before_relaxation": {"source": "a calculated one from the Alexandria database", "space_group": "Pmn2_1", "cell": {"a": 9.253, "b": 6.803, "c": 6.209}, "sites": [["Li", "4b", 0.2493, 0.1852, 0], ["Ge", "2a", 0, 0.7009, 0.0126], ["Si", "2a", 0, 0.3384, 0.4839], ["Se", "2a", 0, 0.3365, 0.1075], ["Se", "2a", 0, 0.6644, 0.5941], ["Se", "4b", 0.2101, 0.1893, 0.5864]]}}, "notes_on_the_results": {"notes": ["Through its 4 Se, Li shares corners with 4 Li (Li–Se–Li 99 to 128°), 4 Ge and 4 Si. Through its 4 Se, Ge shares corners with 8 Li and 4 Si. Through its 4 Se, Si shares corners with 8 Li and 4 Ge.", "The formation energy is relative to bcc Li, diamond Ge, diamond Si and trigonal Se.", "The SiSe₂ in the mixture lies 9 meV per atom below a measured form, which is in space group Ibam (COD 2107125).", "No moments survive from a start with parallel spins.", "The band gap is indirect, from the zone-boundary point k = (0.5, 0.5, 0.5) to the zone-boundary point k = (0, 0.5, 0). The least direct gap lies at the zone-boundary point k = (0.5, 0.5, 0.5). Here k is in the reciprocal axes of the conventional cell."]}, "run_times": {"relaxation_and_ground_state": ["The learned potential PET-MAD, first guess at the structure, which DFT may not use (16 atoms): 9 s on 4 vCPUs (Intel Xeon).", "r²SCAN single point, 2 runs (16 atoms): 45 s (24 k-points, spin-polarised) and 53 s (96 k-points) on 4 vCPUs (Intel Xeon).", "r²SCAN relaxation (16 atoms, 24 k-points, 7 steps): 50 s on 4 vCPUs (Intel Xeon).", "r²SCAN single point with band energies (16 atoms, 24 k-points, bands at 53 k-points): 19 s on 16 vCPUs (Intel Xeon).", "r²SCAN single point with band energies, 5 runs (16 atoms, 24 k-points): from 27 s (bands at 14 k-points) to 49 s (bands at 30 k-points) on 4 vCPUs (Intel Xeon), summing to 2.9 min.", "Together these used 27 vCPU-minutes."]}}